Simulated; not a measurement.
{"formula": "Zr2TiPd4Sb4", "space_group": "I-42m", "property": "large polarons", "method": {"name": "r²SCAN, by Fröhlich's model and Feynman's solution of it, from the band masses, the Born charges and the vibrations at Γ", "program": "dft", "known_error": "In our tests on six simple semiconductors and halides, the electrons' coupling lay within 20% of the value that follows from measurements in five (listed by Devreese, arXiv:cond-mat/0004497) and was half of it in CuCl (whose measured phonon we took from memory), and holes, edges of d or f bands and compounds of Pb, Bi or Po weren't tested."}, "notes": ["Spin–orbit coupling is left out. Where an edge is made of the levels of Sb, other than s levels, it can change that carrier's mass severalfold, and the other values change with the mass.", "Masses are in electron masses, at the polar phonons' energy from each band edge, and α is the Fröhlich coupling. The model leaves out short-range forces, which can trap a carrier whatever its α.", "Here k is in the reciprocal vectors of the cell that is given."], "caution": "Some of these results are doubtful; see the notes after them.", "structure": {"cell": {"a": 6.287, "c": 12.426}, "sites": [["Zr", "4d", 0, 0.5, 0.25], ["Ti", "2a", 0, 0, 0], ["Pd", "8i", 0.2336, 0.2336, 0.1255], ["Sb", "4c", 0, 0.5, 0], ["Sb", "4e", 0, 0, 0.2634]], "relaxed_in": "r²SCAN", "starting_structure": "a calculated one from the Open Quantum Materials Database"}, "values": {"electron_frohlich_coupling": 0.132, "electron_polaron_binding_meV": 3.6, "electron_polaron_mass_m_e": 0.58, "hole_frohlich_coupling": 0.159, "hole_polaron_binding_meV": 4.3, "hole_polaron_mass_m_e": 0.64, "mean_longitudinal_polar_phonon_meV": 27}, "ground_state": {"method": "r²SCAN", "program": "dft", "energy_above_hull_meV_per_atom": 6, "magnetic_order": "none"}, "notes_on_the_results": {"notes": ["ε∞ is 18.37 and ε₀ is 21.5, and 1/ε∞ − 1/ε₀, as a mean over directions, is 0.00800. The longitudinal polar modes that screen most lie between 23 and 30 meV.", "Electrons, at the zone-boundary point k = (0, 0, 1): the conductivity mass is 0.57, and α uses ⟨√m⟩² = 0.54. Summed over the polar modes, α is 0.13, and with a mean phonon of 27 meV the length √(ħ/2mω) is 16.2 Å. The polaron is bound by 3.6 meV, and its mass is 0.58.", "Holes, at the zone-boundary point k = (0.5, 0.5, 0): the conductivity mass is 0.62, and α uses ⟨√m⟩² = 0.77. Summed over the polar modes, α is 0.16, and with a mean phonon of 27 meV the length √(ħ/2mω) is 13.5 Å. The polaron is bound by 4.3 meV, and its mass is 0.64. With the band's anisotropy, the coupling is taken to add to the polaron's mass as α = 0.22 would in a round band. By direction and band, the masses run from about 0.37 to 5.4 or more, so one mass stands for them only roughly. Another valley at Γ, 0.14 eV further from the gap, is left out.", "With so narrow a calculated gap, ε∞ and a light band's mass can be far off, and the polarons' values with them.", "The remaining notes are on the crystal's structure and ground state.", "Without spin–orbit coupling, a narrow gap in r²SCAN of a compound of Sb, Te, Hg or Tl can be too wide as well as too narrow."]}, "run_times": {"this_property": ["r²SCAN DFPT Γ-point phonons, permittivity and Born charges with their ground state (11 atoms, 5×5×5 k-mesh, further k-points of its own for the field's response): 79 s on 16 vCPUs (AMD EPYC).", "r²SCAN single point with band energies, 5 runs (11 atoms, 5×5×5 k-mesh): from 12 s (bands at 10 k-points) to 32 s (bands at 49 k-points) on 4 vCPUs (AMD EPYC), summing to 1.8 min.", "Together these used 28 vCPU-minutes."]}}